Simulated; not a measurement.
{"formula": "Bi4MnSe7", "space_group": "C2/m", "property": "dielectric response", "method": {"name": "r²SCAN+rVV10 finite displacements for the vibrations and the Born charges, by forces and Berry phases, and PBEsol+U (U = 3.9 eV on Mn) perturbation theory for the electronic permittivity, at 0 K, in its magnetic order", "program": "dft", "known_error": "In our tests on magnetic insulators, nearly all with a U, PBEsol's electronic permittivity on its own structures was typically 17% above the measured one (17 crystals, whose mean errors ran from 5 to 40%), and in CrN, where it stood in as it does here, both permittivities were about 35% above those of one measured film."}, "notes": ["The indices and the reflectance, at normal incidence, hold well below the gap and above the vibrations, and the polarisability is by Clausius and Mossotti's relation. A single permittivity is a mean over directions, and the single index and the reflectance follow from the mean electronic permittivity. The principal indices are listed lowest first, and the birefringence is their spread.", "Tensors have x along a and y in the plane of a and b, and a Born tensor is that of the atom at its site's listed position, with a row for each direction of the field. An element's sites are numbered in the structure's order.", "The listed frequencies are harmonic, at Γ and transverse, with each degenerate set given once, and a negative one is imaginary. Stability away from Γ wasn't calculated.", "The remaining notes are on the crystal's structure and ground state.", "A non-collinear magnetic order, of which none was calculated, may be lower.", "The ground state's band edges weren't searched for again with spin–orbit coupling, so its gap with that may be too wide. The ground state's two gaps alone don't show whether spin–orbit coupling has inverted the bands.", "Without spin–orbit coupling, the gap in r²SCAN+rVV10 of a compound of Pb, Bi or Po can be far wider than the real one, as it is in PbTe and Bi₂Te₃.", "With spin–orbit coupling a gap in r²SCAN+rVV10 is usually too narrow, unless the bands are inverted, so it needn't be nearer the real one than the gap without.", "r²SCAN+rVV10 can choose the wrong magnetic order, or give one to a crystal that really has none."], "caution": "Some of these results are doubtful; see the notes after them.", "structure": {"cell": {"a": 13.381, "b": 4.106, "c": 12.397, "beta": 104.91}, "sites": [["Bi", "4i", 0.1221, 0, 0.4275], ["Bi", "4i", 0.3204, 0, 0.1604], ["Mn", "2a", 0, 0, 0], ["Se", "2d", 0, 0.5, 0.5], ["Se", "4i", 0.028, 0, 0.8014], ["Se", "4i", 0.258, 0, 0.6464], ["Se", "4i", 0.3519, 0, 0.9497]], "relaxed_in": "r²SCAN+rVV10", "starting_structure": "a calculated one, made by putting other elements into a structure from the Materials Project or the Crystallography Open Database and relaxing it with the learned potential PET-OMat"}, "values": {"static_permittivity": null, "electronic_permittivity": 17.9, "ionic_permittivity": null, "refractive_index": 4.23, "principal_refractive_indices": [3.896, 4.165, 4.588], "birefringence": 0.692, "reflectance_below_the_gap": 0.381, "electronic_polarisability_Å3_per_formula_unit": 66.7, "static_permittivity_tensor": null, "electronic_permittivity_tensor": [[17.3, 0, 0.3], [0, 21.1, 0], [0.3, 0, 15.2]], "born_charges_e": [{"site": "Bi1", "mean": 6.28, "tensor": [[6.48, 0, 1.55], [0, 7.57, 0], [0.52, 0, 4.79]]}, {"site": "Bi2", "mean": 4.99, "tensor": [[4.17, 0, -0.41], [0, 6.6, 0], [0.51, 0, 4.21]]}, {"site": "Mn", "mean": 3.02, "tensor": [[3.89, 0, -0.78], [0, 3.17, 0], [-0.8, 0, 2.0]]}, {"site": "Se1", "mean": -4.64, "tensor": [[-5.14, 0, 1.33], [0, -7.06, 0], [1.46, 0, -1.71]]}, {"site": "Se2", "mean": -3.24, "tensor": [[-3.09, 0, -1.03], [0, -3.71, 0], [-1.47, 0, -2.92]]}, {"site": "Se3", "mean": -4.07, "tensor": [[-3.83, 0, -0.03], [0, -4.93, 0], [0.42, 0, -3.46]]}, {"site": "Se4", "mean": -3.15, "tensor": [[-3.1, 0, -0.36], [0, -3.58, 0], [-0.31, 0, -2.76]]}], "infrared_active_frequencies_cm-1": [-4, 20, 35, 45, 61, 69, 80, 81, 102, 111, 134, 138, 143, 153, 163, 171, 187, 223], "permittivity_that_each_adds": null, "other_optical_frequencies_cm-1": [32, 49, 63, 66, 73, 101, 104, 116, 121, 127, 135, 156, 162, 172, 178], "highest_polar_longitudinal_frequency_cm-1": 229}, "ground_state": {"method": "r²SCAN+rVV10", "program": "dft", "energy_above_hull_meV_per_atom": 11, "magnetic_order": "antiferromagnetic"}, "notes_on_the_results": {"notes": ["Those differ slightly, which adds to the error of any difference between the runs, and can by itself fail a check.", "Perturbation theory here doesn't take r²SCAN with spin, so the electronic permittivity is PBEsol+U's, on the same structure. HSE06 gave no electronic permittivity. One of its runs stopped before its end. So PBEsol stood in for HSE06, with a U of 3.9 eV on Mn. In our tests PBEsol+U's value was 8 to 34% above HSE06's in seven magnets, and 81% in one with a narrow gap, so it doesn't compare well with another crystal's in HSE06.", "The static permittivity is too unsure to count as a result. A polar vibration, at 4i cm⁻¹, is too near zero to tell whether the crystal would distort, since for such a vibration a real frequency under 20 cm⁻¹ can't be told from an imaginary one. From the electrons and the real vibrations alone, the static permittivity would be 148 along b, and from 35.0 to 68.9 in the plane of a and c, with a mean of 83.9. That leaves out a polar vibration that came out imaginary or at zero, so a real crystal's value may be far higher for a field along that vibration's dipole.", "The lowest optical vibration's kinetic energy is 81% Se and 18% Bi, and the highest one's 67% Mn and 32% Se.", "By site, the lowest vibration's kinetic energy is 70% Se1 and 14% Bi2.", "Spin–orbit coupling more than halves the gap in r²SCAN+rVV10, so these values, which leave it out, may be far off.", "With so narrow a gap the electronic permittivity can be far off.", "The structure's symmetry forbids piezoelectricity.", "A comparison in PBEsol, with a U of 3.9 eV on Mn, without dispersion forces, on the crystal relaxed again, gave no result. One of its runs stopped before its end. That relaxation, and any run in PBEsol with phonons or Berry phases, count in this record's times, but not in its values."]}, "run_times": {"this_property": ["r²SCAN+rVV10 finite-difference Γ-point phonons with their ground state (24 atoms, 42 k-points, spin-polarised): 30 min on 16 vCPUs (Intel Xeon).", "r²SCAN+rVV10 single point with Berry-phase polarisation, 25 runs (24 atoms, 81 k-points, spin-polarised): 41 s to 4.6 min each on 16 vCPUs, summing to 66 min.", "HSE06 single point (24 atoms, 16 k-points, spin-polarised): 58 s on 16 vCPUs (AMD EPYC).", "HSE06 DFPT permittivity and Born charges with their ground state, unfinished (24 atoms, 16 k-points, spin-polarised): 10 h on 32 vCPUs (Intel Xeon).", "PBEsol+U single point (24 atoms, 18 k-points, spin-polarised): 30 s on 4 vCPUs (AMD EPYC).", "PBEsol+U single point, 3 runs (24 atoms, spin-polarised): from 21 s (60 k-points) to 31 s (96 k-points) on 16 vCPUs, summing to 80 s.", "PBEsol+U single point with band energies, 4 runs (24 atoms, 60 k-points, spin-polarised): from 29 s (bands at 14 k-points) to 66 s (bands at 82 k-points) on 16 vCPUs, summing to 2.9 min.", "PBEsol+U DFPT permittivity and Born charges with their ground state (24 atoms, 42 k-points, 120-point k-mesh for the density and further k-points of its own for the field's response, spin-polarised): 5.9 min on 32 vCPUs (Intel Xeon).", "r²SCAN+rVV10 finite-difference Γ-point phonons with their ground state (24 atoms, 140 k-points, spin-polarised): 4.7 h on 16 vCPUs (Intel Xeon).", "PBEsol+U relaxation (24 atoms, 36 k-points, spin-polarised, 8 steps): 44 s on 16 vCPUs (AMD EPYC).", "PBEsol+U DFPT Γ-point phonons, permittivity and Born charges with their ground state, unfinished (24 atoms, 42 k-points, spin-polarised): 1.7 h on 16 vCPUs (Intel Xeon).", "Together these used 454 vCPU-hours."]}}